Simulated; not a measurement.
{"formula": "BaMnS3", "space_group": "C2/c", "property": "electric field gradients and quadrupole couplings", "method": {"name": "r²SCAN", "program": "dft", "known_error": "In our tests on 74 crystals, none a known magnet or with a U, 83 quadrupole couplings lay typically 10% from the measured ones, but small ones can be far off, and in four salts with nearly degenerate d orbitals Fe's Mössbauer splittings were mostly 1.6 to 3 times too large."}, "notes": ["The gradients are for atoms at rest. Vzz is the tensor's principal value of largest size. A coupling is the size of eQVzz/h, for the isotope's tabulated quadrupole moment Q (Stone, IAEA, INDC(NDS)-0833, 2021). A site's number counts its element's sites in the structure's order.", "The gradients are those of the magnetic state, whose order, uneven filling of the orbitals or slight distortion can give a site a gradient or an asymmetry that the structure's symmetry forbids. Where it makes a site's atoms differ, the largest is given. An NQR line leaves out the hyperfine field of that order, which would split it.", "The remaining notes are on the crystal's structure and ground state.", "r²SCAN can choose the wrong magnetic order, or give one to a crystal that really has none."], "caution": "The crystal's structure or ground state is in some doubt; see the notes after the results.", "values": {"sites": {"Ba": {"Vzz_1e21_V_per_m2": 8.55, "asymmetry": 0.05, "isotope": "137Ba", "quadrupole_coupling_size_MHz": 48.8, "highest_NQR_line_MHz": 24.4}, "Mn": {"Vzz_1e21_V_per_m2": -1.35, "asymmetry": 0.68, "Vzz_axis": "at 27° to its shortest bond (to S)", "isotope": "55Mn", "quadrupole_coupling_size_MHz": 10.8, "highest_NQR_line_MHz": 3.0}, "S1": {"Vzz_1e21_V_per_m2": -9.41, "asymmetry": 0.17, "isotope": "33S", "quadrupole_coupling_size_MHz": 15.8, "highest_NQR_line_MHz": 7.94}, "S2": {"Vzz_1e21_V_per_m2": -9.07, "asymmetry": 0.15, "isotope": "33S", "quadrupole_coupling_size_MHz": 15.2, "highest_NQR_line_MHz": 7.64}}}, "structure": {"cell": {"a": 6.718, "b": 11.58, "c": 5.799, "beta": 95.71}, "sites": [["Ba", "4e", 0, 0.3317, 0.25], ["Mn", "4a", 0, 0, 0], ["S", "4e", 0, 0.8402, 0.25], ["S", "8f", 0.2393, 0.0787, 0.2778]], "relaxed_in": "r²SCAN", "starting_structure": "a calculated one from the Open Quantum Materials Database"}, "ground_state": {"method": "r²SCAN", "program": "dft", "energy_above_hull_meV_per_atom": 0, "magnetic_order": "antiferromagnetic"}, "notes_on_the_results": {"notes": ["By Löwdin's projections, Mn's d orbitals hold 5.43 electrons, and dxy + dx²−y² − (dxz + dyz)/2 − dz² is −0.04, with z along the axis of Vzz. These counts move charge from anions to cations, so they compare only between sites with like neighbours, and to about 0.03 electron. A positive imbalance makes Vzz more positive, but uneven p orbitals, which aren't counted, often outweigh it.", "The remaining notes are on the crystal's structure and ground state.", "Without a U, the gap in r²SCAN of a compound with moments on an open d shell can be several times too narrow."]}, "run_times": {"this_property": ["r²SCAN single point with electric field gradients (20 atoms, 84 k-points, spin-polarised): 25 s on 16 vCPUs (AMD EPYC).", "r²SCAN single point (20 atoms, 84 k-points, spin-polarised): 28 s on 16 vCPUs (AMD EPYC).", "Together these used 14 vCPU-minutes."]}}